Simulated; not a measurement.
{"formula": "Mg8RuAg2", "space_group": "C2/m", "property": "Bader charges", "method": {"name": "r²SCAN, with Bader's analysis of the density", "program": "our DFT code", "known_error": "In our tests on over 100 crystals, our DFT code's and VASP's mean charges of an element differed by 0.01 e in the median, and by about 0.3 e at most, in perchlorates, where our DFT code's match a calculation with all the electrons."}, "notes": ["A Bader charge is not an oxidation state: in a salt it's usually smaller, and in an alloy it also counts how the atoms share the space.", "Our own script averages the atoms' charges, and gives any maximum of the density on a bond between two like atoms of a non-metal or metalloid to those atoms.", "Electrons between the atoms, as in an electride, count as an atom's unless the density has a maximum there."], "structure": {"cell": {"a": 14.895, "b": 4.587, "c": 6.806, "beta": 113.8}, "sites": [["Mg", "4i", 0.1109, 0, 0.4259], ["Mg", "4i", 0.1604, 0, 0.9132], ["Mg", "4i", 0.3311, 0, 0.7803], ["Mg", "4i", 0.4774, 0, 0.2238], ["Ru", "2a", 0, 0, 0], ["Ag", "4i", 0.3063, 0, 0.3306]], "relaxed_in": "r²SCAN", "starting_structure": "a calculated one from the Alexandria database"}, "values": {"mean_charges_e": {"Mg": 1.41, "Ru": -5.53, "Ag": -2.89}, "mean_basin_volumes_Å3": {"Mg": 7.8, "Ru": 62.0, "Ag": 44.3}}, "ground_state": {"method": "r²SCAN", "program": "our DFT code", "energy_above_hull_meV_per_atom": 63, "magnetic_order": "none"}, "run_times": {"this_property": ["Our DFT code, r²SCAN single point with Bader charges (11 atoms, 432 k-points): 13 s on 16 vCPUs (AMD EPYC)."]}}